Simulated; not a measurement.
{"formula": "Ca3Fe2Si3O12", "space_group": "Ia-3d", "property": "the elastic constants, and the bulk, shear and Young's moduli", "method": {"name": "small strains, starting from the crystal as relaxed in LDA", "program": "our DFT code", "run_in": "LDA", "as_run": ["Our DFT code strained the relaxed crystal, in LDA."], "in_general": "The cell is strained slightly along each independent direction, its atoms are relaxed, and the elastic constants are read from the stresses, in the ground state's own method and magnetic order. The moduli are Hill's means for a dense polycrystal at 0 K. They say how a perfect crystal gives at first, and nothing of when it yields or breaks. Our DFT code, VASP or ABINIT gives the forces and stresses, and our own scripts fit the constants to them. Outside our DFT code they also relax the atoms, and they correct VASP's stress for its cutoff."}, "notes": ["Our DFT code strained the relaxed crystal, in LDA."], "structure": {"cell": {"a": 11.904}, "sites": [["Ca", "24c", 0.125, 0, 0.25], ["Fe", "16a", 0, 0, 0], ["Si", "24d", 0.375, 0, 0.25], ["O", "96h", 0.0388, 0.0503, 0.6551]], "relaxed_in": "LDA", "starting_structure": "a measured one from the Crystallography Open Database"}, "values": {"bulk_modulus_in_GPa": 161, "shear_modulus_in_GPa": 85, "Young's_modulus_in_GPa": 217}, "notes_on_the_results": {"notes": ["Elastic constants in GPa (atoms relaxed under strains of about 1%): C₁₁ = 286, C₁₂ = 99.0, C₄₄ = 79.9.", "A polycrystal, by Hill's mean: bulk modulus 161 GPa, shear modulus 85.1 GPa, Young's modulus 217 GPa, Poisson's ratio 0.28."]}, "run_times": {"this_calculation": ["Our DFT code, LDA relaxation in a fixed cell for the elastic constants, 3 runs (160 atoms, 32 k-points, spin-polarised): from 1.9 min (1 step) to 17 min (5 steps) on 16 vCPUs, summing to 35 min."]}}